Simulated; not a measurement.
{"capacitor": "A film of polar (Pca2₁) ZrO₂ (111), 6 cation planes thick, at the polar bulk's lattice, between Ru(0001) electrodes, with 1/2 O removed and 1/2 F added for each outermost cation at the top face", "model": "It's a periodic stack at 0 K, which starts as one domain with abrupt, coherent interfaces, though the search may move their outermost anions. One slab of the electrode joins the film's top to the next image's bottom, which shorts the capacitor. The cell's area is 45.7 Å², each plane has 4 of the film's cations, and the electrodes are strained onto it. Unless a change is named, the film starts stoichiometric, with each face ending in a whole plane of O, one for each outermost cation. Its polar axis is at about 55° to its normal. Polarisation is counted from the cubic fluorite's, with every O kept between its two planes of cations.", "method": "Plane-wave PAW DFT in VASP 6.6.1 at 520 eV, with 4 irreducible k-points, Gaussian smearing of 0.15 eV and no spin. For each face the learned potential PET-MAD proposed structures, from a basin-hopping search of the registry and the outermost atoms' places, at one orientation of the electrode. Where it found several low ones, they were ranked by three DFT steps each, in a film of 4 cation planes whose middle was held as in the bulk. The whole stack's atoms and its third cell vector were then relaxed in r²SCAN+rVV10, with PET-MAD proposing the steps. Every other method is a single point on that structure. A barrier is the distance from the Fermi level to the film's band edge, extrapolated to its outermost cations along the straight line of the electrostatic potential at its middle's atoms, whose slope is the field. In a polar (001) fluorite that line is fitted with a tail from each face, which falls to 31% a plane, so its field is the one that the middle would have without the faces' distortions. r²SCAN+rVV10's edges are those of a crystal that repeats the film's middle, on a Γ-centred mesh and without spin–orbit coupling. Each other method's edges are those, moved by its difference from r²SCAN+rVV10 in the bulk. r²SCAN+rVV10, PBEsol, LDA and RPBE, whose gaps are too small, are each self-consistent in the whole stack, as is TASK, whose gap is wider. The values with HSE06's edges keep r²SCAN+rVV10's potential and Fermi level in the stack. The polarisation is the Berry phase of the crystal that repeats the middle, and the displacement field adds the electrons' response to the film's field, by PBEsol's optical permittivity. A layer's offset is null where it lacks a fifth or more of the bulk's anions. A contact is a pair within 1.2 times the sum of its covalent radii, and isn't a bond where anions lie between two metals.", "known_errors": "These ideal interfaces miss our marks against measured ones, which are rough, oxidised and full of defects. Our 52 barriers with HSE06's edges are a mean of 0.6 eV (28%) off, counting three that we couldn't calculate as wholly wrong, and their changes between electrodes 0.47 eV (94%), with 71% of signs right. In GaN the Fermi level always came out too near the valence band, by up to 1.2 eV. In our own tests, HSE06 in the whole stack differed from its edges alone by a mean of 0.15 eV, and by up to 0.7 (25%). An electrode twice as thick moved two stacks' barriers by up to 0.07 eV (3%), and Quantum ESPRESSO matched VASP's PBEsol barriers to a mean of 0.01 eV (under 1%). The barriers' changes on switching also miss our mark. Eight are a mean of 0.7 eV (130%) from measured ones, which is worse than guessing no change. SrRuO₃'s screening length on BaTiO₃ is 2.1 and 3.4 times two measured ones. An electrode twice as thick moved two stacks' changes by 0.05 eV (14 and 10%). The four built-in voltages that we checked against measurements were a mean of 1.3 V (about 190%) off, and two had the wrong sign. These energies have no measured values to be checked against. Faces of nearly the same energy can have very different barriers, and the search can miss a lower one. Between HfO₂, Hf₀.₅Zr₀.₅O₂ and ZrO₂ on one electrode, beyond the usual shift between those films, 30% of the barriers differed by over 0.25 eV (14% of their mean), and the worst by 2.5 eV, which can reverse the change on switching. So such a difference may come from the face that was found, and not from the film or electrode.", "numerical_checks": {"polarised_upwards": "The relaxation took 5 DFT points, and left a largest force of 0.019 eV/Å. A single point with spin ended with no moment over 0.05 µB. A finer k-mesh moves PBEsol's barriers by up to 0.003 eV (0.1% of its gap), and the voltage across the film from 0.119 to 0.115 V (by 4%).", "polarised_downwards": "The relaxation took 5 DFT points, and left a largest force of 0.027 eV/Å. A single point with spin ended with no moment over 0.05 µB. A finer k-mesh moves PBEsol's barriers by up to 0.003 eV (0.1% of its gap), and the voltage across the film from -0.417 to -0.419 V (by 1%)."}, "the_film's_bulk": {"lattice": "stress-free", "atoms_in_its_cell": 12, "that_cell's_r²SCAN+rVV10_edges_A": [5.269, 5.059, 5.081], "angles_deg": [90.0, 90.0, 90.0], "gaps_eV": {"r²SCAN+rVV10": 4.39, "PBEsol": 3.83, "LDA": 3.79, "RPBE": 3.93, "TASK": 5.1, "HSE06": 5.53}, "the_polar_phase's_r²SCAN+rVV10_polarisation_across_the_film_uC_per_cm2": 31.7, "its_PBEsol_optical_permittivity": 5.53}, "the_electrodes": {"crystal": "hcp Ru", "face": "Ru(0001)", "r²SCAN+rVV10_bulk_a_b_c_A": [2.699, 2.699, 4.255], "principal_strains_to_fit_the_film_percent": [3.1, 0.4], "atomic_planes": 6, "atoms_in_its_first_plane": {"Ru": 7}}, "on_switching": {"about": "Each polarity has its own lowest interfaces, so these include any change in their bonding or registry, which a real electrode may not follow. The effective screening length is ε₀ times the barrier's change over the displacement field's, and is negative where that bonding outweighs the imperfect screening.", "the_bottom_electrode": {"electron_barrier_with_the_polarisation_pointing_away_less_towards_it_eV": {"r²SCAN+rVV10": -0.28, "PBEsol": -0.25, "LDA": -0.24, "RPBE": -0.25, "TASK": -0.3, "the_methods_agree_in_sign": "yes", "PBEsol_on_a_finer_k-mesh": -0.24}, "r²SCAN+rVV10_effective_screening_length_A": -0.033}, "the_top_electrode": {"electron_barrier_with_the_polarisation_pointing_away_less_towards_it_eV": {"r²SCAN+rVV10": -0.32, "PBEsol": -0.29, "LDA": -0.29, "RPBE": -0.31, "TASK": -0.36, "the_methods_agree_in_sign": "yes", "PBEsol_on_a_finer_k-mesh": -0.29}, "r²SCAN+rVV10_effective_screening_length_A": -0.039}, "built-in_voltage_as_the_top's_electron_barrier_less_the_bottom's_interpolated_to_no_displacement_field_V": {"r²SCAN+rVV10": -0.14, "PBEsol": -0.13, "LDA": -0.13, "RPBE": -0.13, "TASK": -0.15, "the_methods_agree_in_sign": "yes"}, "mean_of_the_two_electron_barriers_upwards_less_downwards_eV": {"r²SCAN+rVV10": 0.02, "PBEsol": 0.02, "LDA": 0.02, "RPBE": 0.03, "TASK": 0.03, "the_methods_agree_in_sign": "too close to tell"}, "energy_polarised_upwards_less_downwards_J_per_m2": {"r²SCAN+rVV10": -0.11, "PBEsol": -0.14, "LDA": -0.16, "RPBE": -0.09, "the_methods_agree_in_sign": "yes", "PBEsol_on_a_finer_k-mesh": -0.14}, "r²SCAN+rVV10_voltage_on_the_top_electrode_that_would_make_both_equally_stable_to_first_order_V": 0.16}, "what_the_change_does": {"about": "These are against the same capacitor with no change. The changed face was searched afresh, so they include any change in its reconstruction or registry, which can outweigh a small change's own effect. The O goes to O₂ and the F comes from F₂ at 0 K, with no zero-point energy or correction of the molecule's binding.", "without_the_change": "It stays polar, with 112% of the bulk's polarisation across its middle.", "polarised_upwards": {"outcome": "It stays polar, with 108% of the bulk's polarisation across its middle.", "shift_of_the_top's_electron_barrier_eV": {"r²SCAN+rVV10": -0.12, "PBEsol": -0.11, "LDA": -0.12, "RPBE": -0.11, "TASK": -0.12, "the_methods_agree_in_sign": "yes"}, "energy_of_the_change_eV_for_each_atom_replaced": {"r²SCAN+rVV10": -0.3, "PBEsol": -0.16, "LDA": -0.16, "RPBE": -0.15, "the_methods_agree_in_sign": "yes", "PBEsol_on_a_finer_k-mesh": -0.17}}, "polarised_downwards": {"outcome": "It stays polar, with 118% of the bulk's polarisation across its middle.", "shift_of_the_top's_electron_barrier_eV": {"r²SCAN+rVV10": -0.22, "PBEsol": -0.21, "LDA": -0.21, "RPBE": -0.21, "TASK": -0.24, "the_methods_agree_in_sign": "yes"}, "energy_of_the_change_eV_for_each_atom_replaced": {"r²SCAN+rVV10": -0.14, "PBEsol": 0.04, "LDA": 0.06, "RPBE": -0.02, "the_methods_agree_in_sign": "no", "PBEsol_on_a_finer_k-mesh": 0.03}}}, "polarised_upwards": {"outcome": "It stays polar, with 108% of the bulk's polarisation across its middle.", "between_the_outermost_cation_planes_A": 14.84, "barriers_at_the_bottom_and_top_eV": {"HSE06's edges on r²SCAN+rVV10's line-up": {"for_electrons": [2.0, 2.15], "for_holes": [3.49, 3.34]}, "r²SCAN+rVV10": {"for_electrons": [1.59, 1.74], "for_holes": [2.76, 2.62]}, "PBEsol": {"for_electrons": [1.34, 1.46], "for_holes": [2.45, 2.33]}, "LDA": {"for_electrons": [1.3, 1.42], "for_holes": [2.45, 2.33]}, "RPBE": {"for_electrons": [1.4, 1.53], "for_holes": [2.49, 2.36]}, "TASK": {"for_electrons": [1.92, 2.08], "for_holes": [3.14, 2.98]}, "PBEsol_on_a_finer_k-mesh": {"for_electrons": [1.34, 1.46], "for_holes": [2.45, 2.33]}}, "upward_field_in_the_film_MV_per_cm": {"r²SCAN+rVV10": 1.0, "PBEsol": 0.8, "LDA": 0.8, "RPBE": 0.9, "TASK": 1.1}, "r²SCAN+rVV10_in_the_middle": {"upward_polarisation_of_its_structure_at_no_field_uC_per_cm2": 34.1, "upward_displacement_field_uC_per_cm2": 34.6, "strain_across_the_film_percent": 0.0}, "r²SCAN+rVV10_cation_planes_from_the_bottom": {"height_A": [0.0, 2.98, 5.94, 8.9, 11.86, 14.84], "cations'_offset_above_their_layer's_anions_A": [0.16, 0.19, 0.18, 0.18, 0.18, null], "that_offset_in_the_bulk_A": [0.17, 0.17, 0.17, 0.17, 0.17, 0.17], "states_at_the_Fermi_level_per_eV_and_cation": [0.094, 0.0051, 0.00029, 0.0003, 0.0068, 0.16], "cations'_mean_Bader_charge_e": [2.58, 2.68, 2.68, 2.68, 2.68, 2.45]}, "r²SCAN+rVV10_interfaces": {"bottom": {"outermost_cations_to_the_electrode's_first_plane_A": 2.88, "that_plane's_buckling_A": 0.16, "outermost_non-metals'_heights_beyond_those_cations_A": {"O": [0.73, 0.82, 0.84, 0.98]}, "contacts_from_the_film_to_the_electrode": [{"pair": "O–Ru", "per_nm2": 10.9, "shortest_and_mean_A": [1.98, 2.17]}, {"pair": "Zr–Ru", "per_nm2": 32.8, "shortest_and_mean_A": [2.95, 3.44]}], "Bader_charge_of_the_electrode's_nearer_half_e_per_nm2": 1.37, "outermost_non-metals'_mean_Bader_charges_e": {"O": -1.25}, "search": "Of 192 structures relaxed on PET-MAD, no other was distinct and low enough to try in DFT."}, "top": {"outermost_cations_to_the_electrode's_first_plane_A": 2.7, "that_plane's_buckling_A": 0.1, "outermost_non-metals'_heights_beyond_those_cations_A": {"F": [-0.67, 0.24], "O": [0.58, 0.73]}, "contacts_from_the_film_to_the_electrode": [{"pair": "O–Ru", "per_nm2": 4.4, "shortest_and_mean_A": [2.02, 2.06]}, {"pair": "Zr–Ru", "per_nm2": 30.6, "shortest_and_mean_A": [2.84, 3.27]}], "Bader_charge_of_the_electrode's_nearer_half_e_per_nm2": -2.26, "outermost_non-metals'_mean_Bader_charges_e": {"F": -0.82, "O": -1.25}, "search": "PET-MAD relaxed 192 structures, and DFT tried 4. In J/m² over the chosen one they had 0.03, 0.00, 0.11, 0.22 in r²SCAN+rVV10, roughly, and -0.02, 0.00, 0.04, 0.17 on PET-MAD."}}, "r²SCAN+rVV10_structure": {"formula": "O46Zr24F2Ru42", "cell_A": [[-3.504, 6.256, 0.0], [-7.305, 0.0, 0.0], [1.365, -0.868, 30.826]], "only_these_atoms_are_printed": "those from 0.7 Å inside the outermost cations' planes to 3.7 Å outside", "atoms_x_y_z_A": "Ru -5.84 2.97 -2.95; Ru -7.89 4.72 -2.94; Ru -3.82 1.16 -2.91; Ru -6.35 0.38 -2.90; Ru -1.19 2.01 -2.88; Ru -3.29 3.85 -2.83; Ru -5.36 5.61 -2.79; O -7.87 4.49 -0.98; O -1.08 1.62 -0.84; O -5.65 1.05 -0.82; O -3.32 4.20 -0.73; O -5.50 5.36 -0.43; Zr -3.54 6.21 -0.10; Zr -5.22 3.19 -0.08; Zr -7.37 6.23 -0.01; Zr -8.99 3.23 0.18; O -3.55 2.00 0.52; F -8.65 3.70 14.17; O -5.00 5.55 14.24; Zr -3.30 4.27 14.76; Zr -6.71 4.41 14.79; Zr -4.84 1.45 14.90; Zr -1.07 1.30 14.92; F -6.48 0.03 15.08; O -2.88 2.06 15.42; O -5.02 3.49 15.57; Ru -7.10 5.39 17.48; Ru -7.63 2.70 17.51; Ru -2.91 1.81 17.52; Ru -9.62 4.51 17.56; Ru -0.89 0.05 17.57; Ru -5.58 0.91 17.59; Ru -5.01 3.61 17.59"}}, "polarised_downwards": {"outcome": "It stays polar, with 118% of the bulk's polarisation across its middle.", "between_the_outermost_cation_planes_A": 14.79, "barriers_at_the_bottom_and_top_eV": {"HSE06's edges on r²SCAN+rVV10's line-up": {"for_electrons": [2.28, 1.82], "for_holes": [3.23, 3.69]}, "r²SCAN+rVV10": {"for_electrons": [1.87, 1.41], "for_holes": [2.5, 2.96]}, "PBEsol": {"for_electrons": [1.59, 1.17], "for_holes": [2.22, 2.64]}, "LDA": {"for_electrons": [1.54, 1.13], "for_holes": [2.22, 2.64]}, "RPBE": {"for_electrons": [1.65, 1.23], "for_holes": [2.26, 2.68]}, "TASK": {"for_electrons": [2.22, 1.73], "for_holes": [2.86, 3.35]}, "PBEsol_on_a_finer_k-mesh": {"for_electrons": [1.59, 1.17], "for_holes": [2.22, 2.64]}}, "upward_field_in_the_film_MV_per_cm": {"r²SCAN+rVV10": -3.1, "PBEsol": -2.8, "LDA": -2.8, "RPBE": -2.9, "TASK": -3.3}, "r²SCAN+rVV10_in_the_middle": {"upward_polarisation_of_its_structure_at_no_field_uC_per_cm2": -37.3, "upward_displacement_field_uC_per_cm2": -38.8, "strain_across_the_film_percent": -0.1}, "r²SCAN+rVV10_cation_planes_from_the_bottom": {"height_A": [0.0, 2.94, 5.9, 8.86, 11.82, 14.79], "cations'_offset_above_their_layer's_anions_A": [-0.24, -0.19, -0.19, -0.19, -0.19, null], "that_offset_in_the_bulk_A": [-0.17, -0.17, -0.17, -0.17, -0.17, -0.17], "states_at_the_Fermi_level_per_eV_and_cation": [0.12, 0.0059, 0.00034, 0.00032, 0.0053, 0.099], "nearest_phase_of_each_layer": ["polar downwards, but distorted", "polar downwards", "polar downwards", "polar downwards", "polar downwards", null], "cations'_mean_Bader_charge_e": [2.51, 2.68, 2.68, 2.68, 2.68, 2.56]}, "r²SCAN+rVV10_interfaces": {"bottom": {"outermost_cations_to_the_electrode's_first_plane_A": 2.78, "that_plane's_buckling_A": 0.15, "outermost_non-metals'_heights_beyond_those_cations_A": {"O": [-0.35, 0.66, 0.71, 0.78]}, "contacts_from_the_film_to_the_electrode": [{"pair": "O–Ru", "per_nm2": 6.6, "shortest_and_mean_A": [2.03, 2.08]}, {"pair": "Zr–Ru", "per_nm2": 30.6, "shortest_and_mean_A": [2.96, 3.35]}], "Bader_charge_of_the_electrode's_nearer_half_e_per_nm2": -0.81, "outermost_non-metals'_mean_Bader_charges_e": {"O": -1.27}, "search": "PET-MAD relaxed 192 structures, and DFT tried 4. In J/m² over the chosen one they had 0.01, 0.00, 0.11, 0.26 in r²SCAN+rVV10, roughly, and -0.00, 0.00, 0.07, 0.27 on PET-MAD."}, "top": {"outermost_cations_to_the_electrode's_first_plane_A": 2.93, "that_plane's_buckling_A": 0.17, "outermost_non-metals'_heights_beyond_those_cations_A": {"F": [0.17, 0.97], "O": [0.72, 0.83]}, "contacts_from_the_film_to_the_electrode": [{"pair": "F–Ru", "per_nm2": 2.2, "shortest_and_mean_A": [2.09, 2.09]}, {"pair": "O–Ru", "per_nm2": 6.6, "shortest_and_mean_A": [2.09, 2.26]}, {"pair": "Zr–Ru", "per_nm2": 28.4, "shortest_and_mean_A": [2.91, 3.41]}], "Bader_charge_of_the_electrode's_nearer_half_e_per_nm2": -0.28, "outermost_non-metals'_mean_Bader_charges_e": {"F": -0.8, "O": -1.27}, "search": "PET-MAD relaxed 192 structures, and DFT tried 4. In J/m² over the chosen one they had 0.00, 0.03, 0.16, 0.20 in r²SCAN+rVV10, roughly, and 0.00, 0.05, 0.18, 0.19 on PET-MAD."}}, "r²SCAN+rVV10_structure": {"formula": "O46Zr24F2Ru42", "cell_A": [[-3.504, 6.256, 0.0], [-7.305, 0.0, 0.0], [-0.244, 3.426, 30.903]], "only_these_atoms_are_printed": "those from 0.7 Å inside the outermost cations' planes to 3.7 Å outside", "atoms_x_y_z_A": "Ru -8.28 2.15 -2.85; Ru -6.18 0.37 -2.82; Ru -5.59 2.99 -2.80; Ru -2.96 3.90 -2.79; Ru -3.51 1.28 -2.77; Ru -7.72 4.84 -2.75; Ru -4.90 5.82 -2.70; O -5.79 2.83 -0.78; O -7.86 4.52 -0.71; O -4.25 6.13 -0.66; Zr -5.92 4.87 -0.08; Zr -9.76 4.93 -0.05; Zr -7.59 1.95 0.02; Zr -4.06 1.95 0.10; O -2.16 2.68 0.35; O -5.79 0.71 0.56; O -7.30 4.28 14.22; Zr -1.78 3.08 14.53; Zr -5.61 2.99 14.75; Zr -6.99 6.22 14.88; F -5.06 4.99 14.96; Zr -7.21 0.11 15.02; O -5.27 0.93 15.17; O -7.48 2.14 15.51; O -9.68 4.65 15.62; F -3.07 1.95 15.77; Ru -7.45 2.59 17.65; Ru -5.39 0.85 17.67; Ru -9.56 4.46 17.70; Ru -6.86 5.33 17.71; Ru -4.91 3.53 17.76; Ru -4.33 6.16 17.77; Ru -2.83 1.72 17.83"}}, "run_times": ["r²SCAN+rVV10 relaxation of the film's bulk crystal in VASP (12 atoms): 715 s on 32 vCPUs (AMD EPYC).", "r²SCAN+rVV10, PBEsol, LDA, RPBE, TASK band edges of the film's bulk crystal in VASP (12 atoms): 106 s on 32 vCPUs (AMD EPYC).", "HSE06 band edges of the film's bulk crystal in VASP (12 atoms): 2,530 s on 32 vCPUs (AMD EPYC).", "r²SCAN+rVV10 Berry phases and PBEsol optical permittivity of the film's bulk crystal in VASP (12 atoms): 964 s on 32 vCPUs (AMD EPYC).", "r²SCAN+rVV10 relaxation of an electrode's bulk crystal in VASP (2 atoms): 217 s on 16 vCPUs (AMD EPYC).", "r²SCAN+rVV10 relaxation and single points of a molecule in VASP, 2 runs (2 atoms): 257 to 313 s each on 16 vCPUs (AMD EPYC).", "search for an interface's structure with the learned potential PET-MAD, 4 runs (78 atoms): 311 to 484 s each on 32 vCPUs (AMD EPYC, Intel Xeon).", "first relaxation of a capacitor with the learned potential PET-MAD, 15 runs (90 to 114 atoms): 11 to 21 s each on 8 vCPUs (AMD EPYC, Intel Xeon).", "r²SCAN+rVV10 relaxation of a capacitor in VASP, with steps from PET-MAD, 15 runs (90 to 114 atoms): 973 to 3,109 s each on 32 vCPUs (AMD EPYC, Intel Xeon).", "r²SCAN+rVV10 single point of a capacitor in VASP, with Bader charges by critic2, 3 runs (114 atoms): 679 to 1,338 s each on 32 vCPUs (AMD EPYC, Intel Xeon).", "PBEsol, LDA, RPBE single points of a capacitor in VASP, 3 runs (114 atoms): 938 to 1,164 s each on 32 vCPUs (AMD EPYC, Intel Xeon).", "PBEsol single point of a capacitor in VASP, 3 runs (114 atoms): 842 to 940 s each on 32 vCPUs (AMD EPYC).", "r²SCAN+rVV10 single point of a capacitor with spin in VASP, 3 runs (114 atoms): 1,905 to 2,875 s each on 32 vCPUs (AMD EPYC, Intel Xeon).", "TASK single point of a capacitor in VASP, 3 runs (114 atoms): 906 to 1,017 s each on 32 vCPUs (AMD EPYC).", "r²SCAN+rVV10 band edges and Berry phase of a crystal that repeats the film's middle in VASP, 3 runs (12 atoms): 85 to 120 s each on 32 vCPUs (AMD EPYC, Intel Xeon)."]}